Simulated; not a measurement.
{"formula": "NbVMn2", "space_group": "P4/mmm", "property": "optical response and colour of a metal", "method": {"name": "r²SCAN", "program": "dft", "known_error": "In our tests on 21 metals, its reflectance near 633 nm missed the measured one by 4 percentage points in the median, but by 19 to 28 in copper, TiN and AuAl₂, and in an earlier test by 38 in VN."}, "notes": ["The spectrum is that of independent particles, without local fields or spin–orbit coupling. The free electrons' damping isn't calculated, but taken as 0.1 eV. The transitions between bands are smeared by 0.1 eV, and their lifetimes, which would smooth peaks and dips, are left out.", "A reflectance is a flat surface's at normal incidence, and the colour is that of its mirror reflection in daylight. They and ε are means over polarisations. The film is free-standing and has that mean ε, and the sunlight is AM1.5G. The sphere is far smaller than the wavelength, and a value for a range is a mean over photon energy. The dip is the lowest clear local minimum from 390 to 750 nm, and its place is only rough.", "These are the figures of the magnetic order that is given, and can change much with that order. The plasma energy and colour can be far off if the moments are false.", "The lowest plasmon is taken as the first energy at which ε₁ rises through zero with an ε₂ under 2, or under 5 if that zero is sharp. The strongest peak of energy loss can lie far higher. Over 8 eV ε₁ often grazes zero, so the plasmon can be many eV wide, and another zero could have counted. Its energy hasn't been tested against measurement.", "The remaining notes are on the crystal's structure and ground state.", "r²SCAN can give a metal moments that are too large, or that the real one lacks, and can choose the wrong order."], "structure": {"cell": {"a": 3.052, "c": 6.206}, "sites": [["Nb", "1a", 0, 0, 0], ["V", "1b", 0, 0, 0.5], ["Mn", "2h", 0.5, 0.5, 0.2629]], "relaxed_in": "r²SCAN", "starting_structure": "a calculated one from the Alexandria database"}, "values": {"unscreened_plasma_energy_of_free_electrons_eV": 5.46, "least_unscreened_plasma_energy_over_polarisations_eV": 5.29, "polarisation_of_plasmon_and_onset": "none, as they are those of the mean ε", "lowest_plasmon_eV": 11.52, "interband_onset_eV": null, "reflectance_percent": {"450 nm": 49, "550 nm": 47, "633 nm": 48, "650 nm": 48}, "permittivity_at_633_nm": {"ε1": 5.9, "ε2": 18}, "dip_in_reflectance": {"wavelength_nm": 520, "reflectance_percent": 47}, "interband_ε2": {"0.5 eV": 39, "0.75 eV": 31, "1 eV": 24, "1.25 eV": 21, "1.5 eV": 17, "2 eV": 18, "3 eV": 24, "5 eV": 11}, "colour_CIELAB": {"L*": 75, "a*": 2, "b*": -2, "C*": 3}, "sunlight_absorbed_by_an_opaque_piece_percent": 43, "daylight_through_a_10_nm_film_percent": 24, "width_of_hyperbolic_range_eV": 0.0, "absorption_of_a_small_sphere_in_water_um2_per_um3": {"400 to 700 nm": 10, "700 to 1350 nm": 6.5}, "mean_interband_ε2_from_800_to_2500_nm": 26}, "ground_state": {"method": "r²SCAN", "program": "dft", "energy_above_hull_meV_per_atom": 85, "magnetic_order": "ferrimagnetic"}, "notes_on_the_results": {"notes": ["The free electrons' plasma energy is 5.46 eV (5.5 across c and 5.3 along c). The mean ε₁ first rises through zero at 1.51 eV, but with an ε₂ of 18 that is too damped to count as a plasmon. The lowest zero that is sharp, or has little loss, is the plasmon at 11.52 eV.", "Up to 8 eV, the mean ε₂ of the transitions between bands has a local peak of 24 at 3.1 eV. It is already over 1 at 0.3 eV, the lowest energy that is looked at, so no onset is given. A clear window, in which it stays under 1 just above the plasmon, is looked for only where the plasmon lies under 5 eV.", "The absorption of a small sphere of it in water has no strong, clear peak between 0.5 and 5 eV, but rises to 46 μm² per μm³ by 5 eV. The sphere's plasmon needs ε₁ near −3.5 and a small ε₂.", "From 1.31 eV to 1.55 eV, ε₁ is negative for one polarisation and positive for another, and that is the widest of several such stretches. But to count as hyperbolic it has to be larger in size than ε₂ in both, and no such range is 0.05 eV wide. Within that stretch it comes nearest at 1.48 eV, where ε is −2.4 + 17i across c and 2.7 + 21i along c."]}, "run_times": {"this_property": ["r²SCAN single point with independent-particle optics (4 atoms, 3,584 k-points, 1,792-point k-mesh for the optics, 70 bands, k·p interpolation between the k-points, spin-polarised): 1.9 min on 4 vCPUs (AMD EPYC)."]}}